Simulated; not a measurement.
{"formula": "PbBr2", "space_group": "Cmce", "property": "relaxed structure and ground state", "method": {"name": "BLYP", "program": "dft", "in_general": "The crystal is relaxed with density functional theory in a plane-wave PAW code, using BLYP, a GGA functional, with spin. DFT starts from a learned potential's guess (PET-MAD or PET-OMat) where that lies near the starting structure, and from the starting structure too where the guess goes far. A few collinear magnetic orders are tried wherever a moment survives, and the relaxation keeps the starting symmetry unless such an order lowers it. All this is at 0 K, for perfectly ordered crystals, without zero-point energy, spin–orbit coupling, a Hubbard U or long-range dispersion forces.", "caveats": ["Spin–orbit coupling, which is left out, may narrow this gap. In our tests on 186 insulators with lead, pooled over methods from PBE and r²SCAN to hybrids and G₀W₀, it took 0.3 eV off the gap in the median, and up to 1.4."]}, "values": {"volume_Å3_per_atom": 60.52, "density_g_per_cm3": 3.36, "formation_energy_eV_per_atom": -1.027, "band_gap_eV": 2.69, "least_direct_gap_eV": 3.09, "magnetic_order": "none"}, "structure": {"cell": {"a": 4.61, "b": 7.987, "c": 19.725}, "sites": [["Pb", "4a", 0, 0, 0], ["Br", "8f", 0, 0.1667, 0.4157]], "relaxed_in": "BLYP", "starting_structure": "a measured one from the Crystallography Open Database", "before_relaxation": {"space_group": "Pnma", "cell": {"a": 8.068, "b": 4.767, "c": 9.466}, "sites": [["Pb", "4c", 0.235, 0.25, 0.087], ["Br", "4c", 0.02, 0.25, 0.83], ["Br", "4c", 0.14, 0.25, 0.43]]}}, "measured": ["The calculation began from the structure of COD 9009196 (Wyckoff, Crystal Structures, volume 1, 1963)."], "notes_on_the_results": {"notes": ["Relaxed PbBr₂: space group Cmce, 6 atoms in the primitive cell, 60.52 Å³ per atom, 3.36 g/cm³", "The crystal began in space group Pnma with 12 atoms in the primitive cell, and ended within 0.03 Å of this higher symmetry.", "Neighbours: Pb has 6 Br at 3.14 Å [PbBr₆ octahedron, angles 85 to 95°]. Br has 3 Pb at 3.14 Å.", "The strongest bonds, judged by their lengths, form layers, and the shortest contact between those is Br–Br at 6.93 Å.", "DFT ends in this structure from a learned potential's guess, which lay near the starting structure.", "Formation energy: −1.027 eV per atom, from fcc Pb (space group Fm-3m) and solid Br₂ (space group Cmce).", "Magnetism: no moments survive from a start with parallel spins.", "Band gap (BLYP): 2.69 eV, indirect, from a point near k = (0.33, 1, 0) to Γ. The least direct gap is 3.09 eV, at Γ. Spin–orbit coupling, which is left out, may narrow this gap. In our tests on 186 insulators with lead, pooled over methods from PBE and r²SCAN to hybrids and G₀W₀, it took 0.3 eV off the gap in the median, and up to 1.4. Here k is in the reciprocal axes of the conventional cell."]}, "run_times": {"this_calculation": ["BLYP single point, 3 runs: from 3 s (6 atoms, 128 k-points) to 15 s (12 atoms, 45 k-points, spin-polarised) on 4 vCPUs (AMD EPYC), summing to 23 s.", "BLYP relaxation, unconverged (12 atoms, 45 k-points, 30 steps): 3.4 min on 4 vCPUs (Intel Xeon).", "BLYP relaxation, 5 runs: from 4 s (6 atoms, 32 k-points, 2 steps) to 36 s (12 atoms, 16 k-points, 12 steps) on 4 vCPUs (AMD EPYC), summing to 72 s.", "BLYP relaxation (12 atoms, 48 k-points, 2 steps): 9 s on 16 vCPUs (AMD EPYC).", "BLYP single point with band energies, 2 runs (6 atoms, 30 k-points): 3 s (bands at 11 k-points) and 6 s (bands at 49 k-points) on 4 vCPUs (AMD EPYC).", "Together these used 23 vCPU-minutes."]}}